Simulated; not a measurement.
{"material": "amorphous SiO₂/largely crystalline HfO₂ with an oxide layer of 75% Pa and 25% In", "family": "dipole layers between amorphous silica and largely crystalline hafnia", "design": {"dopant": "In", "codopant": "Pa", "share": 75}, "added_cations_1e14_per_cm2": {"In": 1.81, "Pa": 5.44}, "method": "Learned potentials made this structure. NEP89 quenched the two films, and PET-MAD relaxed them, and then, with every mass set to 25 u, melted the middle of the stack at 5000 K, held it at 3200 K for 4.5 ps, cooled it to 1400 K in 9 ps and then to 100 K, and relaxed it. r²SCAN at 500 eV (PAW, Γ point, dipole correction) then relaxed it for up to 12 steps, towards 0.12 eV/Å. Atoms tagged 0 stayed where the potentials put them, and those tagged 2 moved as one body. The undoped stacks' and crystalline oxides' values were calculated beforehand in the DFT code, with the same PAW files. A threshold shift is the vacuum step of a blank, which is the same stack with a layer of HfO₂, less this stack's.", "check_against_measurements": "This method missed its check: for six elements, differences between mean shifts were 0.32 V off, where 0.25 was allowed and predicting no change gives 0.44. That supports a large change's direction, and not its size. The other quantities are unchecked. No measured shift was compared for In. No measured shift was compared for Pa.", "limits": "There is no silicon channel, gate metal or fixed charge, and the layer was put at the interface by hand. The potentials have no explicit long-range electrostatics. PET-MAD's energies favour large dipoles more than r²SCAN's do, so it probably exaggerates differences between layers. The slab's free faces can set its gap. The melt's height is fixed by an assumed volume for each oxide, which the added thickness mostly repeats.", "note": "This is one small glass. Its step scatters from glass to glass by 0.6 to 1.2 V, depending on the layer, so only the mean of many is a prediction. A state's shares are as the DFT code divides it among the atoms, and another division would give other shares.", "zero_of_the_shifts": "The blank only adds HfO₂ to HfO₂, which should shift nothing, yet its vacuum step lies 0.26 ± 0.05 V from that of the stack with no layer, for an unknown cause. So the zero of these shifts is unsure by about that much, and those from the blank were mostly more negative than the measured ones. This layer's mean shift is negative from the blank and positive from the stack with no layer, so the calculation doesn't show which way it moves a threshold.", "threshold_shift_of_all_cells_V": {"mean": -0.176, "standard_error": 0.06, "cells": 127, "mean_from_the_stack_with_no_layer": 0.085}, "r2SCAN": {"vacuum_step_hafnia_less_silica_eV": -1.945, "slab_gap_eV": 2.893, "highest_filled_state_shares": {"O": 0.96, "Si": 0.04, "Hf": 0.0, "Pa": 0.01, "In": 0.0}, "lowest_empty_state_shares": {"O": 0.13, "Si": 0.0, "Hf": 0.02, "Pa": 0.83, "In": 0.01}, "threshold_shift_V": 1.029, "largest_force_left_eV_per_angstrom": 0.102, "dopants": {"In": {"effective_coordination_number": 4.19, "oxygen_bond_angstrom": 2.081, "share_of_its_oxygens_on_Si": 0.5, "share_of_its_oxygens_on_Hf": 0.25}, "Pa": {"effective_coordination_number": 5.46, "oxygen_bond_angstrom": 2.181, "share_of_its_oxygens_on_Si": 0.27, "share_of_its_oxygens_on_Hf": 0.6}}, "Si_O_Si_bridges": 40, "oxygens_on_one_Si": 16, "O_O_bonds": 0}, "structure_from_the_learned_potentials": {"cell_angstrom": [10.5, 10.5, 30.0], "elements": "O O O O O O O O O O Si O O Si O Si O Si Si Si O O Si O Si Si O O O O O O O O O Si Si Si Si O O O O Si Si Si Si O O O O O O Si O Si Si Si O Si Si O O O Si O O O O O O O O O Hf O O Hf O O O O Hf Hf O Hf Hf O O O O O O O Hf Hf Hf O O O Hf O O O O Hf O O O O O Hf Hf O O O O Hf O O O Hf Hf O O Hf Hf O O O Hf O Hf O O Hf Hf O Hf O Hf O O O O O Pa O O O Pa O O O O O O Pa O In O O O Pa O In O Pa O Pa", "tags": "11111101011001100110110011000111111010000000110010101101010001010100000021221212222211112112111112211221111222121222221121212211222221111121221111111111111111111111111111", "positions_angstrom": [[1.134, 5.156, 12.681], [3.582, 3.119, 14.877], [9.533, 10.016, 10.97], [1.294, 0.498, 10.076], [9.892, 4.667, 10.892], [6.511, 3.463, 16.871], [4.453, 9.65, 6.886], [9.694, 0.068, 13.585], [8.537, 1.467, 6.437], [8.356, 6.852, 10.945], [4.521, 6.388, 12.475], [7.376, 3.233, 5.124], [0.946, 4.693, 7.126], [3.647, 4.715, 14.763], [5.481, 0.268, 10.716], [6.876, 3.673, 9.048], [5.668, 2.308, 6.649], [4.192, 0.792, 11.607], [1.741, 2.033, 10.382], [7.638, 4.477, 6.165], [7.446, 4.695, 10.106], [6.993, 2.107, 9.511], [7.037, 1.801, 5.91], [3.736, 7.984, 8.945], [6.255, 4.975, 16.282], [10.403, 10.289, 9.659], [4.227, 7.091, 6.538], [0.634, 2.072, 6.718], [2.06, 8.692, 7.019], [0.19, 8.268, 12.659], [3.307, 7.297, 13.108], [4.355, 6.268, 10.855], [10.252, 6.612, 17.515], [0.88, 2.672, 11.605], [9.572, 3.568, 13.31], [10.15, 5.696, 7.15], [8.866, 10.021, 17.143], [1.544, 3.213, 7.455], [5.978, 0.838, 9.296], [6.539, 0.26, 5.532], [0.088, 8.867, 8.852], [5.784, 6.479, 8.515], [7.687, 3.846, 7.663], [4.573, 2.698, 7.775], [7.14, 7.682, 11.678], [4.983, 7.24, 9.713], [0.469, 8.68, 7.27], [9.09, 5.178, 6.025], [6.126, 8.142, 10.464], [5.279, 3.87, 8.69], [7.975, 8.762, 12.558], [10.352, 9.984, 6.494], [3.265, 1.927, 10.88], [9.513, 9.382, 12.478], [9.738, 0.863, 8.624], [0.139, 4.013, 12.154], [5.798, 6.813, 6.908], [8.833, 5.549, 10.112], [4.536, 1.378, 8.731], [9.944, 0.983, 7.024], [3.575, 8.362, 7.356], [10.457, 10.182, 16.663], [6.461, 5.6, 6.078], [1.247, 0.57, 19.174], [6.073, 9.755, 6.749], [8.395, 8.566, 16.657], [9.519, 5.755, 8.643], [6.605, 8.215, 6.597], [3.15, 3.108, 7.114], [6.627, 10.364, 8.165], [1.504, 2.949, 9.043], [10.481, 7.232, 6.753], [4.741, 1.418, 23.058], [1.854, 8.25, 15.153], [1.239, 8.139, 24.448], [1.236, 9.393, 22.865], [4.271, 5.007, 13.281], [6.488, 5.555, 23.348], [3.015, 5.206, 21.253], [1.241, 6.668, 23.06], [6.487, 4.18, 24.818], [8.235, 9.395, 22.865], [9.988, 5.556, 23.348], [4.741, 2.888, 24.45], [6.147, 10.14, 18.695], [1.154, 4.103, 20.719], [1.247, 9.42, 20.714], [1.322, 5.624, 19.344], [8.238, 6.671, 23.058], [10.002, 5.389, 21.219], [8.327, 2.489, 19.049], [1.242, 4.142, 22.868], [6.758, 6.14, 17.318], [2.747, 8.066, 20.664], [8.733, 6.611, 16.221], [3.267, 6.476, 19.59], [2.955, 1.628, 18.614], [2.99, 1.74, 24.875], [2.988, 4.181, 24.826], [8.409, 5.248, 19.265], [8.223, 3.91, 20.756], [9.984, 1.741, 24.875], [2.991, 6.992, 24.876], [6.618, 5.402, 21.225], [0.465, 3.202, 18.801], [6.567, 6.242, 19.378], [2.884, 7.141, 17.721], [6.488, 9.432, 24.823], [8.239, 1.423, 23.049], [4.739, 6.67, 23.056], [7.992, 0.833, 16.669], [9.986, 0.305, 23.349], [4.614, 3.627, 20.789], [6.487, 6.989, 24.875], [9.989, 6.991, 24.874], [4.745, 9.394, 22.863], [4.736, 4.143, 22.867], [2.988, 0.306, 23.348], [9.976, 6.552, 14.752], [6.481, 2.917, 20.649], [1.238, 1.418, 23.065], [1.11, 6.838, 13.705], [4.74, 8.139, 24.448], [7.968, 7.728, 19.643], [2.989, 9.432, 24.817], [8.239, 2.889, 24.444], [10.021, 1.534, 19.548], [3.332, 9.968, 18.439], [8.239, 4.147, 22.862], [6.493, 1.738, 24.872], [8.238, 8.14, 24.449], [9.987, 4.183, 24.819], [6.491, 0.303, 23.347], [4.782, 4.977, 19.291], [2.624, 3.271, 17.441], [9.929, 6.715, 19.592], [8.382, 9.352, 20.717], [6.943, 2.186, 14.387], [1.239, 2.891, 24.452], [6.61, 10.305, 21.222], [2.99, 5.553, 23.352], [9.984, 9.432, 24.82], [4.658, 1.628, 19.741], [7.395, 5.175, 15.121], [4.745, 5.269, 15.84], [2.608, 0.333, 15.175], [8.526, 3.063, 15.09], [10.047, 8.151, 21.075], [4.84, 1.563, 12.869], [3.31, 10.062, 12.118], [0.957, 4.301, 16.942], [5.154, 9.906, 14.889], [8.912, 10.276, 18.827], [9.961, 0.184, 21.17], [2.18, 5.329, 15.196], [2.716, 2.869, 20.294], [6.067, 6.935, 12.698], [6.488, 1.64, 18.275], [0.704, 8.441, 18.961], [3.454, 9.194, 13.939], [4.606, 1.466, 17.21], [2.933, 0.093, 21.233], [5.091, 7.597, 19.716], [1.766, 8.785, 17.193], [9.367, 4.467, 16.574], [0.643, 0.678, 14.832], [0.215, 2.524, 15.7], [4.792, 1.397, 14.939], [9.994, 2.819, 21.097], [4.674, 9.712, 20.229]]}, "structure_after_r2SCAN": {"cell_angstrom": [10.5, 10.5, 30.0], "elements": "O O O O O O O O O O Si O O Si O Si O Si Si Si O O Si O Si Si O O O O O O O O O Si Si Si Si O O O O Si Si Si Si O O O O O O Si O Si Si Si O Si Si O O O Si O O O O O O O O O Hf O O Hf O O O O Hf Hf O Hf Hf O O O O O O O Hf Hf Hf O O O Hf O O O O Hf O O O O O Hf Hf O O O O Hf O O O Hf Hf O O Hf Hf O O O Hf O Hf O O Hf Hf O Hf O Hf O O O O O Pa O O O Pa O O O O O O Pa O In O O O Pa O In O Pa O Pa", "tags": "11111101011001100110110011000111111010000000110010101101010001010100000021221212222211112112111112211221111222121222221121212211222221111121221111111111111111111111111111", "positions_angstrom": [[1.248, 5.113, 12.66], [3.802, 2.987, 14.802], [9.62, 10.07, 10.989], [1.362, 0.488, 10.012], [9.92, 4.681, 10.916], [6.991, 3.508, 16.998], [4.453, 9.65, 6.886], [9.9, 0.009, 13.619], [8.537, 1.467, 6.437], [8.404, 6.875, 10.891], [4.674, 6.312, 12.419], [7.376, 3.233, 5.124], [0.946, 4.693, 7.126], [3.935, 4.584, 14.736], [5.459, 0.224, 10.694], [6.876, 3.673, 9.048], [5.668, 2.308, 6.649], [4.2, 0.777, 11.596], [1.778, 2.02, 10.355], [7.638, 4.477, 6.165], [7.472, 4.678, 10.116], [6.983, 2.107, 9.527], [7.037, 1.801, 5.91], [3.736, 7.984, 8.945], [6.598, 4.942, 16.285], [10.443, 10.299, 9.639], [4.227, 7.091, 6.538], [0.634, 2.072, 6.718], [2.06, 8.692, 7.019], [0.318, 8.247, 12.575], [3.443, 7.222, 13.006], [4.458, 6.2, 10.815], [10.702, 6.556, 17.421], [0.914, 2.639, 11.586], [9.686, 3.531, 13.306], [10.15, 5.696, 7.15], [9.29, 10.003, 17.125], [1.544, 3.213, 7.455], [5.978, 0.838, 9.296], [6.539, 0.26, 5.532], [0.088, 8.867, 8.852], [5.784, 6.479, 8.515], [7.687, 3.846, 7.663], [4.573, 2.698, 7.775], [7.22, 7.708, 11.642], [5.006, 7.251, 9.701], [0.469, 8.68, 7.27], [9.09, 5.178, 6.025], [6.147, 8.159, 10.467], [5.279, 3.87, 8.69], [8.088, 8.766, 12.534], [10.352, 9.984, 6.494], [3.296, 1.941, 10.904], [9.636, 9.375, 12.462], [9.738, 0.863, 8.624], [0.216, 4.0, 12.126], [5.798, 6.813, 6.908], [8.854, 5.537, 10.106], [4.536, 1.378, 8.731], [9.944, 0.983, 7.024], [3.575, 8.362, 7.356], [10.853, 10.119, 16.599], [6.461, 5.6, 6.078], [1.74, 0.621, 19.014], [6.073, 9.755, 6.749], [8.765, 8.543, 16.718], [9.519, 5.755, 8.643], [6.605, 8.215, 6.597], [3.15, 3.108, 7.114], [6.627, 10.364, 8.165], [1.504, 2.949, 9.043], [10.481, 7.232, 6.753], [5.287, 1.463, 22.964], [2.121, 8.171, 15.085], [1.785, 8.184, 24.354], [1.782, 9.438, 22.77], [4.499, 4.943, 13.254], [7.034, 5.6, 23.253], [3.546, 5.26, 21.155], [1.787, 6.713, 22.966], [7.033, 4.225, 24.724], [8.781, 9.44, 22.771], [10.535, 5.602, 23.254], [5.287, 2.933, 24.355], [6.622, 10.174, 18.653], [1.673, 4.156, 20.634], [1.782, 9.451, 20.585], [1.853, 5.666, 19.234], [8.784, 6.716, 22.963], [10.525, 5.433, 21.105], [8.851, 2.503, 19.034], [1.788, 4.187, 22.774], [7.081, 6.174, 17.25], [3.297, 8.119, 20.582], [9.096, 6.567, 16.235], [3.77, 6.538, 19.458], [3.479, 1.644, 18.546], [3.537, 1.785, 24.781], [3.534, 4.226, 24.732], [8.9, 5.294, 19.155], [8.764, 3.956, 20.656], [10.53, 1.787, 24.781], [3.537, 7.037, 24.781], [7.135, 5.437, 21.139], [0.883, 3.302, 18.78], [7.071, 6.3, 19.314], [3.423, 7.261, 17.597], [7.034, 9.477, 24.729], [8.785, 1.468, 22.955], [5.285, 6.715, 22.962], [8.444, 0.85, 16.656], [10.532, 0.35, 23.254], [5.118, 3.7, 20.702], [7.034, 7.034, 24.78], [10.535, 7.036, 24.78], [5.291, 9.44, 22.769], [5.282, 4.188, 22.772], [3.534, 0.351, 23.254], [10.186, 6.583, 14.675], [6.985, 2.994, 20.485], [1.784, 1.463, 22.97], [1.283, 6.85, 13.596], [5.286, 8.184, 24.353], [8.483, 7.758, 19.605], [3.535, 9.478, 24.722], [8.785, 2.934, 24.35], [10.536, 1.575, 19.502], [3.848, 9.989, 18.431], [8.785, 4.192, 22.768], [7.039, 1.784, 24.778], [8.784, 8.185, 24.355], [10.533, 4.228, 24.725], [7.037, 0.348, 23.253], [5.271, 5.041, 19.204], [2.969, 3.22, 17.358], [10.466, 6.76, 19.481], [8.918, 9.384, 20.649], [7.094, 2.193, 14.539], [1.785, 2.936, 24.358], [7.157, 10.381, 21.132], [3.536, 5.598, 23.258], [10.53, 9.478, 24.726], [5.182, 1.629, 19.691], [7.714, 5.089, 15.103], [5.072, 5.066, 15.823], [2.861, 0.22, 15.351], [8.797, 3.013, 15.116], [10.609, 8.193, 20.964], [4.942, 1.445, 12.872], [3.249, 10.098, 12.148], [1.314, 4.283, 16.882], [5.321, 9.775, 14.827], [9.39, 10.313, 18.791], [10.513, 0.215, 21.087], [2.494, 5.247, 15.175], [3.236, 2.926, 20.182], [6.181, 6.924, 12.668], [6.982, 1.677, 18.295], [1.24, 8.456, 18.823], [3.674, 9.094, 13.845], [5.096, 1.535, 17.148], [3.44, 0.156, 21.132], [5.605, 7.651, 19.646], [2.324, 8.904, 17.074], [9.724, 4.456, 16.498], [0.927, 0.645, 14.782], [0.511, 2.504, 15.634], [5.063, 1.299, 14.915], [10.537, 2.851, 21.064], [5.195, 9.722, 20.207]]}, "run_times": ["melt and quench of 2 cells with the learned potential PET-MAD, 64 runs (170 atoms): 4,447 to 6,312 s each on 4 vCPUs (AMD EPYC).", "r²SCAN relaxation, 128 runs (170 atoms): 335 to 3,341 s each on 16 vCPUs (AMD EPYC, Intel Xeon).", "HSE06 single point, 4 runs (170 atoms): 583 to 734 s each on 16 vCPUs (AMD EPYC)."]}